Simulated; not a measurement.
{"property": "capture of carriers at a defect's level", "host": "monoclinic HfO₂", "formula": "HfO2", "space_group": "P2_1/c", "defect": "Lu on a site of Hf next to S on a site of O", "symbol": "Lu_Hf–S_O", "level": "(+1/0)", "lies_on": "site 2 of O's 2 kinds (3 Hf at a mean 2.08 Å in the crystal)", "method": "Every value is calculated by DFT, and not measured, in our plane-wave PAW DFT code. Each is under its method's name: the screened hybrid HSE06; DD-r²SCAN, which is r²SCAN with a share of 1/ε∞ = 0.22 of unscreened exact exchange; the middle-range hybrid HISS; or plain r²SCAN, whose gap is too narrow. The cell has 144 sites, on r²SCAN's lattice, with one mean-value k-point and smooth cutoffs centred on 510 eV (HSE06 and HISS) and 540 eV (DD-r²SCAN and r²SCAN). Each charge's start came from a search of many sites, shapes and spins in r²SCAN and HSE06, on an earlier build. HSE06 relaxed those starts. To find two states that a downhill path joins, one charge's structure is then given the other charge and relaxed. Each method relaxed both states at those spins, and followed each along the line through the minima, with closed shells kept unpolarised. Lower electronic states were searched for at both minima's structures, and not at the other points. The points take a looser SCF tolerance than the default, which moved a test's energy by under 0.2 meV. Where the carrier leaves its orbital on the defect, the difference of the two curves is extended as a straight line. Levels have Kumagai and Oba's correction (Phys. Rev. B 89, 195205), and count from that method's own band edges. The ions beyond the cell are added, as a second vibration that a point charge displaces, to the relaxation energies, Huang–Rhys factors, light, barriers and cross-sections. Cross-sections follow Alkauskas, Yan and Van de Walle (Phys. Rev. B 90, 075202), on each method's anharmonic curves. All take HSE06's electron–phonon coupling with the bands within 26 meV of the edge, uncorrected for the cell's charge, and a point charge's Sommerfeld factor at HSE06's harmonic mean mass. That analysis is by our own code. There is no spin–orbit coupling, dispersion term, vibrational entropy or narrowing of the gap by vibrations.", "lab_check": {"result": "This kind missed most of the marks that were set before it was compared with measurements. Only its levels passed. The figures are HSE06's, mostly for Si, Ge and GaN, and no gate oxide or silicon nitride was checked.", "levels": "Passed in HSE06 and DD-r²SCAN, and missed in the other two. 55 of 57 were found, and missed by 0.13 eV on average (10% of the gap), and by up to 0.67. DD-r²SCAN's missed by 0.13, HISS's by 0.18 and r²SCAN's by 0.28. Differences within a host missed by 0.14 eV, which is 90% of their mean size, though those over 0.2 eV had the right sign in 93% of pairs. The only three in oxides (Ga₂O₃ and ZnO) were all about 0.4 eV too shallow (34 to 71% of their depth). HSE06's gaps of GaN and AlN are 8% too narrow, and the other hybrids' 5 to 16% too wide. Oxides' gaps may be further off.", "relaxation_energies": "Missed. 20 were too large by 0.17 eV on average (53% of the measured mean), as an offset and not a factor, and the other hybrids' were larger still. In GaN about 0.07 eV of that comes from how the measured ones are defined. Changes within a host were good to 28%, and those over 0.1 eV had the right sign in 96% of pairs. Ten phonon energies were 37% too low, largely as they leave out the ions beyond the cell.", "light": "Missed. All 16 energies were too low, by 0.45 eV on average (17%; DD-r²SCAN's missed by 12% and HISS's by 11%) and by up to 1.3 in ZnO, though changes over 0.2 eV within a host all had the right sign. Ten widths in GaN were within 11% on average, but their order was unreliable.", "cross_sections": "Missed badly. 30 of 44 got a value. The 16 that release under three times their relaxation energy were off by a median factor of 10, and by up to 10⁵. The other 14 were off by a median factor of about 6,000, and by up to 10¹⁰ or more, nearly all too low, as were all 7 at attractive centres.", "barriers": "Missed. The cross-sections' own had a value for only 11, which missed by 0.02 eV on average, or as much as their size. Of the 16 classical barriers on the curves, 8 were under 0.1 eV, and the rest were 0.12 to 2.3 eV. So a high barrier or a small cross-section here doesn't show that the real capture is slow."}, "known_error": "A random sample, of 69 levels of 25 defects, was repeated in HSE06 in a cell about twice as large, at one k-point. In gaps over 2 eV the levels moved by 0.3% of the gap on average, the relaxation energies by 1.5% of their mean and the barriers by 5% of theirs. In narrower gaps those were 1.3%, 7% and 27%, the last mostly in a few cases. Cross-sections typically moved under twofold, but at worst by over 10⁵ (in Ge). By the later, fuller set of those repeats, about one in nine distances between the minima, and one in seven Huang–Rhys factors, moved by 10% or more. Searching 26 crossings in all coordinates changed their barriers by about 20% of their mean, and lowered 5 by over 0.1 eV. In a small cell, VASP's HSE06 repeated 172 sums of the two relaxation energies to 0.3% of their mean in the wider gaps, and to 0.5% in the narrower. In one more it ended in another electronic state, and was 55% higher. A barrier that rests on an extended curve is rough. Searching 61 defects again, with three times the random moves, found a lower state at 7 of their 183 stable charges (4%).", "definitions": "Q is the mass-weighted distance along the straight line from the higher charge's minimum (x = 0) to the lower's (x = 1). A charge's relaxation energy is its energy at the other's structure above its own minimum. Its phonon energy is from the cell's curvature along Q about that minimum, and its Huang–Rhys factor counts the phonons in its relaxation. A barrier on the curves is the least classical energy at which the two states meet, with the carrier at its band's edge. Tunnelling or a crossing off the line can make a real activation energy far lower, and a repulsive centre's field adds to it. Marcus's is (released − λ)²/4λ, for the mean relaxation energy λ, where the two are within twofold. A capture is inverted if it releases more than the final charge's relaxation energy. Light's energies are vertical ones, between the level and that band's edge. They're given where they lie in the gap and both charges keep the carrier on the defect, and don't show that it glows. A width is at half height, for a Gaussian. It takes one vibration along the line for all those in the cell, and so is narrower than they would give wherever soft and stiff ones both take part. A cross-section is for direct capture by many phonons alone, into one final structure, and is the coefficient over √(3kT/m), with the density-of-states mass. It leaves out capture through excited or hydrogen-like states, other vibrations, Auger capture and light, so a real one can be far larger. The carrier is taken to be in its band, though many oxides trap holes by themselves. A host's atom between the sites, with an empty site beside it, has sometimes just swung aside by about 1 Å, with its bonds whole. A small v is a vacancy.", "notes_with_values_in_HSE06_unless_they_name_another_method": ["In this host HSE06 traps a hole with no defect, about 0.11 eV from its band's edge. So a defect binds one only by as much as its level is deeper than that.", "Some of these results are doubtful; see the notes after them."], "band_gap_eV": {"HSE06": 5.72, "DD-r²SCAN": 6.58, "HISS": 6.58, "r²SCAN": 4.59}, "level_above_valence_band_eV": {"HSE06": 2.91, "DD-r²SCAN": 3.25, "HISS": 3.51, "r²SCAN": 1.98}, "distance_between_the_minima_u½Å": {"HSE06": 4.09, "DD-r²SCAN": 4.13, "HISS": 4.1, "r²SCAN": 4.31}, "longest_move_of_an_atom_Å": {"HSE06": 0.44, "DD-r²SCAN": 0.44, "HISS": 0.45, "r²SCAN": 0.43}, "part_of_each_relaxation_energy_from_ions_beyond_the_cell_eV": 0.28, "states": [{"charge": 1, "net_spin_μB": 0, "structure_in_HSE06": "One S lies between the sites, with 1 O at 1.69 Å, 3 Hf at 2.51 to 2.67 Å and 1 Lu at 2.69 Å. One Lu lies on a 7-fold site of Hf, with 6 O at 2.09 to 2.28 Å and 1 S at 2.69 Å. A 3-fold site of O is empty, 1.30 Å from the S and 2.31 Å from the Lu. Those two atoms are 2.69 Å apart.", "relaxation_energy_eV": {"HSE06": 2.25, "DD-r²SCAN": 2.35, "HISS": 2.61, "r²SCAN": 1.82}, "phonon_energy_meV": {"HSE06": 52, "DD-r²SCAN": 53, "HISS": 56, "r²SCAN": 46}, "Huang_Rhys_factor": {"HSE06": 41.0, "DD-r²SCAN": 43.0, "HISS": 45.0, "r²SCAN": 37.0}}, {"charge": 0, "net_spin_μB": 1, "structure_in_HSE06": "One S lies between the sites, with 8 O at 2.36 to 3.01 Å, 3 Hf at 2.43 to 2.71 Å and 1 Lu at 2.67 Å. One Lu lies on a 7-fold site of Hf, with 6 O at 2.13 to 2.29 Å and 1 S at 2.67 Å. A 3-fold site of O is empty, 1.13 Å from the S and 2.27 Å from the Lu. Those two atoms are 2.67 Å apart. Only an atom's twelve nearest neighbours are counted, and others may be as near as the last.", "relaxation_energy_eV": {"HSE06": 2.44, "DD-r²SCAN": 2.56, "HISS": 2.65, "r²SCAN": 2.35}, "phonon_energy_meV": {"HSE06": 31, "DD-r²SCAN": 31, "HISS": 32, "r²SCAN": 28}, "Huang_Rhys_factor": {"HSE06": 74.0, "DD-r²SCAN": 77.0, "HISS": 78.0, "r²SCAN": 76.0}}], "electron_capture": {"reaction": "Lu_Hf–S_O(+1) + e⁻ → Lu_Hf–S_O(0)", "centre": "attractive", "energy_released_eV": {"HSE06": 2.81, "DD-r²SCAN": 3.33, "HISS": 3.07, "r²SCAN": 2.6}, "barrier_rests_on_an_extended_curve_in": "HSE06, DD-r²SCAN, HISS and r²SCAN", "barrier_on_the_curves_eV": {"HSE06": 0.03, "HISS": 0.04, "r²SCAN": 0.01}, "Marcus's_barrier_eV": {"HSE06": 0.02, "DD-r²SCAN": 0.08, "HISS": 0.02, "r²SCAN": 0.03}, "emitted_light_eV": {"HSE06": 0.37, "DD-r²SCAN": 0.77, "HISS": 0.42, "r²SCAN": 0.25}, "absorbed_light_that_frees_the_carrier_eV": {"HSE06": 5.05, "DD-r²SCAN": 5.68, "HISS": 5.68, "r²SCAN": 4.43}, "doubts_on_the_cross_section": "An attractive centre often captures much faster through its hydrogen-like states.", "direct_multiphonon_cross_section_at_300_K_cm²": {"HSE06": 7.3e-15, "DD-r²SCAN": 7.6e-16, "HISS": 6e-15, "r²SCAN": 1.2e-14}, "its_range_among_the_hybrids_in_decades": 1.0, "in_HSE06": {"coupling_eV_per_u½Å": 0.0063, "coupling_taken_at": "Lu_Hf–S_O(0)", "Sommerfeld_factor_at_300_K": 10.0, "coefficient_at_300_K_cm³_per_s": 6.9e-08, "cross_section_cm²": {"150 K": 1.4e-14, "450 K": 5.2e-15}, "its_activation_energy_near_300_K_eV": -0.02}}, "hole_capture": {"reaction": "Lu_Hf–S_O(0) + h⁺ → Lu_Hf–S_O(+1)", "centre": "neutral", "energy_released_eV": {"HSE06": 2.91, "DD-r²SCAN": 3.25, "HISS": 3.51, "r²SCAN": 1.98}, "barrier_on_the_curves_eV": {"r²SCAN": 0.01}, "Marcus's_barrier_eV": {"HSE06": 0.03, "DD-r²SCAN": 0.06, "HISS": 0.07, "r²SCAN": 0.0}, "emitted_light_eV": {"HSE06": 0.67, "DD-r²SCAN": 0.9, "HISS": 0.9, "r²SCAN": 0.16}, "its_width_at_0_K_eV": {"HSE06": 0.52, "DD-r²SCAN": 0.52, "HISS": 0.56}, "absorbed_light_that_frees_the_carrier_eV": {"HSE06": 5.35, "DD-r²SCAN": 5.81, "HISS": 6.15, "r²SCAN": 4.34}, "doubts_on_the_cross_section": "With the coupling at Lu_Hf–S_O(0) instead, HSE06 gives 7.5e-18 cm².", "direct_multiphonon_cross_section_at_300_K_cm²": {"HSE06": 2.1e-16, "DD-r²SCAN": 2e-17, "HISS": 3.4e-17, "r²SCAN": 4.5e-15}, "its_range_among_the_hybrids_in_decades": 1.0, "in_HSE06": {"coupling_eV_per_u½Å": 0.0084, "coupling_taken_at": "Lu_Hf–S_O(+1)", "Sommerfeld_factor_at_300_K": 1.0, "coefficient_at_300_K_cm³_per_s": 1.4e-09, "cross_section_cm²": {"150 K": 1.5e-16, "450 K": 3.1e-16}, "its_activation_energy_near_300_K_eV": 0.02}}, "agreement_between_methods": {"the_level_lies": {"in the gap's upper half": "HSE06 and HISS", "in the gap's lower half": "DD-r²SCAN and r²SCAN"}, "the_lower_barrier_on_the_curves_is": {"the electron's": "HSE06, DD-r²SCAN and HISS", "neither, within 0.05 eV or both too high": "r²SCAN"}, "the_electron's_capture_is": {"inverted": "HSE06, DD-r²SCAN, HISS and r²SCAN"}, "the_hole's_capture_is": {"inverted": "HSE06, DD-r²SCAN, HISS and r²SCAN"}, "range_of_λ_among_the_hybrids_as_percent_of_its_mean": 11}, "atoms_in_HSE06": {"orbital_that_takes_the_carrier": "By Löwdin's projections at x = 0.5 and one k-point, which can make like atoms differ, it has 47% on S1 (mostly p) and 25% on O1 (mostly p), and 2% on the half of the atoms that is furthest from the defect.", "bonds_and_near_distances_that_change_most_Å_from_+1_to_0": ["O1–S1 1.686 → 2.359", "Hf4–O1 2.521 → 2.106", "Hf1–S1 2.668 → 2.546", "Hf3–O1 2.139 → 2.043", "Hf3–O10 2.155 → 2.244", "Hf3–S1 2.620 → 2.709"], "columns": "atom | place at x = 0, in Å from the defect's middle | move to x = 1, in Å | moments at x = 0 and 1, in μB | Bader charges likewise", "nearest_atoms": ["S1 | 0.67 0.94 0.23 | 0.01 -0.09 0.24 | 0.00 0.51 | -0.10 -0.75", "Lu1 | -0.77 -0.90 -1.10 | 0.06 0.10 -0.02 | 0.00 0.03 | 2.21 2.21", "O1 | 0.62 0.78 -1.45 | 0.02 -0.05 -0.44 | 0.00 0.21 | -1.27 -1.26", "O2 | -1.39 -2.28 -2.54 | 0.03 0.03 0.00 | 0.00 0.00 | -1.40 -1.41", "O3 | 1.13 -1.82 -0.67 | 0.01 -0.03 0.01 | 0.00 0.01 | -1.37 -1.36", "O4 | -1.80 -2.30 0.20 | 0.02 0.02 -0.01 | 0.00 0.00 | -1.41 -1.41", "Hf1 | 1.99 -1.21 1.10 | 0.01 -0.02 0.01 | 0.00 0.01 | 2.69 2.67", "O5 | -1.74 0.37 -2.70 | -0.08 0.01 -0.01 | 0.00 0.00 | -1.42 -1.41", "O6 | -2.21 0.45 0.05 | -0.01 0.02 0.00 | 0.00 0.01 | -1.42 -1.42", "Hf2 | -1.28 1.62 1.65 | -0.01 0.01 0.02 | 0.00 0.02 | 2.69 2.67", "O7 | -0.26 0.66 3.21 | -0.04 0.07 0.10 | 0.00 0.02 | -1.37 -1.37", "O8 | 0.50 2.74 2.01 | -0.03 0.07 0.04 | 0.00 0.08 | -1.34 -1.33", "O9 | 3.14 0.41 -0.13 | -0.01 -0.02 0.00 | 0.00 0.00 | -1.38 -1.39", "Hf3 | 2.40 1.97 -1.45 | -0.14 -0.07 -0.01 | 0.00 0.00 | 2.73 2.75", "O10 | 3.41 2.96 0.17 | -0.04 -0.02 0.01 | 0.00 0.00 | -1.40 -1.41", "Hf4 | -0.26 1.52 -3.69 | 0.04 -0.06 0.03 | 0.00 0.01 | 2.77 2.77"]}, "curves_in_HSE06": {"columns": "x | Q in u½Å | the cell's energy in eV above its own minimum, of Lu_Hf–S_O(+1) | of Lu_Hf–S_O(0). Brackets mark a point that the curve leaves out, as one charge's electrons are changing their state there or before it, and a dash one that wasn't obtained.", "points": ["-0.52 | -2.13 | 2.670 | –", "-0.42 | -1.70 | 1.454 | –", "-0.30 | -1.21 | 0.633 | –", "-0.20 | -0.83 | 0.266 | (2.968)", "0.00 | 0.00 | 0.000 | 2.155", "0.25 | 1.02 | 0.242 | 1.204", "0.50 | 2.04 | 0.757 | 0.510", "0.75 | 3.07 | 1.356 | 0.121", "1.00 | 4.09 | 1.964 | 0.000", "1.27 | 5.18 | 2.634 | 0.130", "1.57 | 6.42 | 3.548 | 0.632", "1.82 | 7.46 | 4.597 | 1.460", "2.05 | 8.39 | (5.905) | 2.653"]}, "host_crystal": {"primitive_cell_Å": ["5.1136 0.0000 -0.0068", "0.0000 5.1816 0.0000", "-0.8647 0.0000 5.2237"], "supercell_matrix": [[-1, 2, -1], [1, 2, 1], [2, -1, -1]], "nearest_image_Å": 12.4, "means_over_directions_in_r²SCAN": {"optical_permittivity": 4.55, "static_permittivity": 17.6, "mean_longitudinal_optical_phonon_meV": 83}, "masses_of_one_band_and_valley_in_HSE06": {"electron": {"density_of_states": 1.6, "harmonic_mean": 1.3}, "hole": {"density_of_states": 3.1, "harmonic_mean": 2.7}}}, "notes_on_the_results": {"notes_with_values_in_HSE06_unless_they_name_another_method": ["In Lu_Hf–S_O(+1), S has left its site.", "At the other charge's structure Lu_Hf–S_O(+1) has a lower electronic state than the one whose values are given: by 0.07 eV in DD-r²SCAN (net spin 0 μB).", "This Lu_Hf–S_O(0) lies 0.16 eV above the lowest that was found at that charge, and so is metastable. The level between the two charges' lowest states is at 2.75 eV from the valence band's edge.", "In Lu_Hf–S_O(0), S has left its site.", "Lu_Hf–S_O(0) is never the lowest charge (a negative U), by at least 0.42 eV: +1 and -1 are equal at 2.33 eV from the valence band's edge."]}, "run_times": ["HSE06 relaxation and search for lower electronic states in our DFT code, 4 runs (144 atoms): 36 to 54 s each on one H100.", "HSE06 in our DFT code: both charges' relaxations, the points of both curves, and the searches for lower electronic states (144 atoms): 253 s on one H100.", "HSE06 relaxation of the perfect supercell, and band edges in the primitive cell, in our DFT code (144 atoms): 19 s on one H200.", "HSE06 electron–phonon couplings with the band edges in our DFT code (144 atoms): 170 s on one H100.", "DD-r²SCAN in our DFT code: both charges' relaxations, the points of both curves, and the searches for lower electronic states (144 atoms): 304 s on one H100.", "DD-r²SCAN relaxation of the perfect supercell, and band edges in the primitive cell, in our DFT code (144 atoms): 17 s on one H200.", "HISS in our DFT code: both charges' relaxations, the points of both curves, and the searches for lower electronic states (144 atoms): 340 s on one H100.", "HISS relaxation of the perfect supercell, and band edges in the primitive cell, in our DFT code (144 atoms): 49 s on one H200.", "r²SCAN in our DFT code: both charges' relaxations, the points of both curves, and the searches for lower electronic states (144 atoms): 1,463 s on 32 vCPUs (AMD EPYC 9755).", "r²SCAN relaxation of the perfect supercell, and band edges in the primitive cell, in our DFT code (144 atoms): 20 s on 32 vCPUs (AMD EPYC)."]}